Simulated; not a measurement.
{"material": "amorphous Al₂Zr₂O₇ on Si", "family": "amorphous insulators on silicon, germanium and other cubic channels", "design": {"channel": "Si", "host": "Al", "guest": "Zr", "share": 0.5, "nitrogen": 0}, "what": "one cell of amorphous Al₂Zr₂O₇", "formula": "Al20Zr20O70", "method": "Quenched from the melt with the learned potential PET-MAD, which also gave the vibrations, and relaxed with its cell in r²SCAN (our DFT code). The gap with vibrations is from one snapshot, so its difference from the gap at rest is noisy. A gap is at Γ. It passes over one filled level for every 20 anions, and up to as many empty ones that are spread over fewer than ten atoms. The optical permittivity is from r²SCAN in VASP.", "check_against_measurements": {"summary": "This method failed its check, against internal photoemission from one group on 12 channels and photoemission from seven groups on silicon. Between channels, a change in the insulator's conduction edge over the channel's valence edge was 0.68 eV off (root mean square), where 0.5 was allowed and predicting no change gives 0.70. A change of insulator was 0.69 eV off for electrons, against 0.64, and 0.87 for holes, against 0.92. Without silica, both were about twice as far off as predicting no change. Against internal photoemission, the conduction edges of insulators other than silica lay 0.5 eV too low on silicon, on average, and 0.5 eV too high on germanium. Barriers for holes were 0.7 eV too high on average, and Al₂O₃'s and HfO₂'s on silicon 0.9 to 2.3 eV too high. Nine of the alloy channels weren't compared, SiGe among them. The channel's gap, which the barrier for electrons subtracts, is unchecked, as are the density, the permittivity and the bonds.", "properties": {}}, "caveats": ["By our own rule, a cell is partly crystallised if its cations' strongest Bragg peak is over half a perfect crystal's. Glassy ones have 0.15 to 0.4 of it, and some lie between.", "The hybrid's gaps of these glasses can miss those of real films by about 2 eV either way. Silica's is 9.9 eV against a measured 8.9 (Afanas'ev and Stesmans, 2000)."], "quench_ps": 14.1, "partly_crystallised": false, "density_g_cm3": 4.307, "optical_permittivity_zz": 3.628, "gap_ev": {"r2scan": 4.107, "hse06": 5.213, "dielectric_dependent_pbe0": 6.231, "dielectric_dependent_pbe0_with_vibrations": 6.466}, "cations": {"Al": {"anions_around": 4.45, "median_bond_angstrom": 1.806}, "Zr": {"anions_around": 6.75, "median_bond_angstrom": 2.164}}, "largest_force_left_ev_angstrom": 0.043, "structure_from_learned_potential": {"lattice_angstrom": [[11.041, 0.0, 0.0], [0.0, 11.041, 0.0], [0.0, 0.0, 11.041]], "sites_fractional": [["Al", 0.862, 0.4764, 0.4192], ["O", 0.3898, 0.5803, 0.7551], ["O", 0.0517, 0.2258, 0.9147], ["Zr", 0.3527, 0.3393, 0.4485], ["O", 0.1719, 0.4404, 0.0273], ["Zr", 0.8201, 0.8999, 0.119], ["O", 0.7203, 0.0366, 0.7449], ["O", 0.3042, 0.981, 0.4806], ["Zr", 0.8147, 0.4277, 0.1421], ["O", 0.8967, 0.0537, 0.544], ["O", 0.5213, 0.9832, 0.9116], ["O", 0.7814, 0.9855, 0.2898], ["O", 0.1331, 0.0425, 0.6563], ["Zr", 0.1667, 0.2255, 0.7568], ["O", 0.5887, 0.6885, 0.6123], ["Al", 0.9634, 0.1867, 0.0503], ["O", 0.7818, 0.7045, 0.115], ["Zr", 0.6154, 0.1309, 0.5907], ["O", 0.0705, 0.1382, 0.4194], ["O", 0.0142, 0.1386, 0.2012], ["Zr", 0.5819, 0.6888, 0.077], ["O", 0.4724, 0.1812, 0.4468], ["O", 0.3488, 0.31, 0.815], ["Zr", 0.8061, 0.6742, 0.9173], ["O", 0.7053, 0.5289, 0.0076], ["Al", 0.6782, 0.9889, 0.892], ["O", 0.7565, 0.5087, 0.5409], ["Al", 0.7396, 0.4217, 0.678], ["O", 0.4236, 0.803, 0.0729], ["Zr", 0.505, 0.9779, 0.1027], ["O", 0.6297, 0.3635, 0.1244], ["O", 0.9253, 0.5473, 0.0157], ["Zr", 0.5844, 0.5895, 0.422], ["Al", 0.9485, 0.6769, 0.1378], ["Zr", 0.9844, 0.7652, 0.661], ["O", 0.2983, 0.1425, 0.2711], ["Al", 0.5444, 0.6239, 0.751], ["Al", 0.1434, 0.5848, 0.5218], ["O", 0.236, 0.8175, 0.2512], ["O", 0.1706, 0.3382, 0.321], ["O", 0.9899, 0.3514, 0.1192], ["O", 0.6823, 0.276, 0.6529], ["Al", 0.012, 0.9165, 0.932], ["O", 0.152, 0.6781, 0.6504], ["O", 0.2374, 0.4626, 0.518], ["Zr", 0.9883, 0.4052, 0.9024], ["Al", 0.4286, 0.4765, 0.1599], ["O", 0.5487, 0.1634, 0.1847], ["O", 0.0173, 0.2631, 0.6583], ["O", 0.6282, 0.9534, 0.5056], ["Al", 0.0556, 0.0201, 0.5237], ["Al", 0.3976, 0.2234, 0.1555], ["O", 0.491, 0.9617, 0.298], ["Al", 0.1427, 0.1809, 0.2833], ["O", 0.1079, 0.6535, 0.1344], ["O", 0.7586, 0.8595, 0.9315], ["Al", 0.673, 0.8065, 0.5508], ["O", 0.7046, 0.1833, 0.4307], ["O", 0.1409, 0.422, 0.7954], ["O", 0.7252, 0.4557, 0.32], ["O", 0.1542, 0.6615, 0.3864], ["Zr", 0.6127, 0.2961, 0.3209], ["Zr", 0.3114, 0.9905, 0.6589], ["O", 0.6343, 0.853, 0.1674], ["O", 0.968, 0.9138, 0.7713], ["O", 0.9622, 0.8112, 0.2365], ["O", 0.9315, 0.0259, 0.0144], ["O", 0.5194, 0.4171, 0.4611], ["Zr", 0.8699, 0.1427, 0.356], ["Al", 0.0904, 0.8027, 0.3322], ["O", 0.9168, 0.3215, 0.409], ["O", 0.6745, 0.7562, 0.397], ["O", 0.7762, 0.2362, 0.2226], ["O", 0.8553, 0.425, 0.7895], ["O", 0.5424, 0.5832, 0.2222], ["Zr", 0.0753, 0.3302, 0.5106], ["O", 0.816, 0.83, 0.6162], ["Al", 0.641, 0.9082, 0.3382], ["Al", 0.6839, 0.206, 0.077], ["O", 0.695, 0.0454, 0.0473], ["Al", 0.8479, 0.98, 0.675], ["O", 0.5915, 0.2303, 0.9316], ["Al", 0.278, 0.6931, 0.7548], ["O", 0.3729, 0.1021, 0.0499], ["O", 0.8232, 0.2723, 0.0067], ["O", 0.2461, 0.2451, 0.5702], ["O", 0.3368, 0.832, 0.7245], ["Zr", 0.4276, 0.1486, 0.8752], ["O", 0.2317, 0.658, 0.9047], ["O", 0.9171, 0.658, 0.7739], ["Zr", 0.2356, 0.7685, 0.0553], ["O", 0.398, 0.3484, 0.0463], ["O", 0.9334, 0.54, 0.2584], ["O", 0.0014, 0.5136, 0.5093], ["O", 0.2991, 0.5545, 0.2161], ["Zr", 0.114, 0.4773, 0.1917], ["O", 0.4567, 0.5485, 0.0068], ["O", 0.4246, 0.347, 0.2668], ["Al", 0.3018, 0.6812, 0.3186], ["O", 0.4208, 0.66, 0.4171], ["O", 0.2673, 0.0854, 0.8222], ["Al", 0.3918, 0.0554, 0.3772], ["O", 0.6121, 0.694, 0.8812], ["O", 0.053, 0.8658, 0.4781], ["O", 0.4663, 0.0952, 0.6935], ["Zr", 0.2925, 0.4667, 0.8989], ["O", 0.6153, 0.4791, 0.7703], ["O", 0.9521, 0.7835, 0.0012], ["Zr", 0.5789, 0.4124, 0.9432], ["O", 0.163, 0.9017, 0.9734]]}, "structure_after_r2scan": {"lattice_angstrom": [[11.084, -0.066, -0.031], [-0.066, 11.153, 0.043], [-0.031, 0.043, 10.866]], "sites_fractional": [["Al", 0.863, 0.4748, 0.4196], ["O", 0.3893, 0.5803, 0.7529], ["O", 0.0512, 0.2291, 0.9157], ["Zr", 0.3552, 0.3411, 0.4519], ["O", 0.1677, 0.4462, 0.0235], ["Zr", 0.82, 0.8985, 0.1206], ["O", 0.7227, 0.0356, 0.7442], ["O", 0.3015, 0.9845, 0.4781], ["Zr", 0.8136, 0.427, 0.1408], ["O", 0.8979, 0.0502, 0.5424], ["O", 0.5215, 0.9841, 0.9091], ["O", 0.7822, 0.9862, 0.2902], ["O", 0.1332, 0.0432, 0.6574], ["Zr", 0.1662, 0.2238, 0.7575], ["O", 0.5907, 0.686, 0.6117], ["Al", 0.9595, 0.187, 0.048], ["O", 0.7803, 0.7046, 0.1164], ["Zr", 0.6179, 0.1295, 0.5924], ["O", 0.0706, 0.1394, 0.4186], ["O", 0.0123, 0.1411, 0.1994], ["Zr", 0.5817, 0.6904, 0.0774], ["O", 0.4737, 0.1827, 0.4467], ["O", 0.3493, 0.3097, 0.8155], ["Zr", 0.8064, 0.674, 0.9162], ["O", 0.7062, 0.5277, 0.0066], ["Al", 0.6779, 0.9872, 0.8921], ["O", 0.7579, 0.5091, 0.5408], ["Al", 0.7385, 0.4212, 0.6783], ["O", 0.4252, 0.8025, 0.073], ["Zr", 0.5046, 0.9779, 0.1019], ["O", 0.6294, 0.3622, 0.1239], ["O", 0.9245, 0.5496, 0.0158], ["Zr", 0.5843, 0.5896, 0.4219], ["Al", 0.9475, 0.6773, 0.1396], ["Zr", 0.9873, 0.7664, 0.6603], ["O", 0.2972, 0.1443, 0.2693], ["Al", 0.5442, 0.621, 0.7503], ["Al", 0.1431, 0.5816, 0.5251], ["O", 0.2387, 0.8155, 0.252], ["O", 0.17, 0.3375, 0.3172], ["O", 0.988, 0.354, 0.118], ["O", 0.6794, 0.2767, 0.6554], ["Al", 0.0123, 0.9167, 0.9332], ["O", 0.1521, 0.6767, 0.6523], ["O", 0.2381, 0.4632, 0.5143], ["Zr", 0.9911, 0.4083, 0.9013], ["Al", 0.4256, 0.4776, 0.1615], ["O", 0.5476, 0.1652, 0.186], ["O", 0.0177, 0.2586, 0.656], ["O", 0.631, 0.9517, 0.5076], ["Al", 0.056, 0.0206, 0.523], ["Al", 0.3978, 0.2243, 0.1546], ["O", 0.4915, 0.9643, 0.2992], ["Al", 0.1424, 0.1824, 0.2808], ["O", 0.1064, 0.6547, 0.135], ["O", 0.7547, 0.8585, 0.9325], ["Al", 0.6736, 0.8054, 0.5514], ["O", 0.7055, 0.1818, 0.4322], ["O", 0.1421, 0.4203, 0.7901], ["O", 0.727, 0.4534, 0.3188], ["O", 0.1538, 0.6626, 0.3897], ["Zr", 0.6132, 0.2952, 0.322], ["Zr", 0.3091, 0.9907, 0.6586], ["O", 0.6342, 0.854, 0.1687], ["O", 0.9688, 0.9131, 0.771], ["O", 0.9629, 0.8107, 0.2388], ["O", 0.9307, 0.0251, 0.0132], ["O", 0.5212, 0.4185, 0.4651], ["Zr", 0.87, 0.1431, 0.3567], ["Al", 0.0931, 0.803, 0.3334], ["O", 0.9164, 0.3212, 0.4092], ["O", 0.6732, 0.7571, 0.3958], ["O", 0.7748, 0.2359, 0.2228], ["O", 0.8567, 0.4264, 0.7879], ["O", 0.542, 0.5815, 0.2231], ["Zr", 0.0765, 0.33, 0.5091], ["O", 0.8166, 0.827, 0.6174], ["Al", 0.641, 0.9092, 0.3384], ["Al", 0.6827, 0.2055, 0.0763], ["O", 0.6937, 0.0464, 0.0475], ["Al", 0.8478, 0.9761, 0.6744], ["O", 0.5885, 0.2334, 0.9324], ["Al", 0.2801, 0.6935, 0.7542], ["O", 0.3761, 0.1025, 0.0489], ["O", 0.8213, 0.2704, 0.0052], ["O", 0.2466, 0.2464, 0.5716], ["O", 0.3357, 0.8328, 0.7245], ["Zr", 0.4292, 0.1488, 0.8714], ["O", 0.2353, 0.6566, 0.9055], ["O", 0.9222, 0.6587, 0.7758], ["Zr", 0.2364, 0.7675, 0.0554], ["O", 0.3918, 0.351, 0.0481], ["O", 0.9334, 0.5403, 0.2599], ["O", 0.0026, 0.5097, 0.5105], ["O", 0.2977, 0.5558, 0.2162], ["Zr", 0.1113, 0.4785, 0.1915], ["O", 0.4575, 0.5478, 0.0064], ["O", 0.4259, 0.3477, 0.2683], ["Al", 0.3011, 0.6796, 0.3213], ["O", 0.4215, 0.6586, 0.4191], ["O", 0.2676, 0.086, 0.8236], ["Al", 0.3925, 0.0586, 0.3762], ["O", 0.6117, 0.6917, 0.8808], ["O", 0.0556, 0.867, 0.48], ["O", 0.4652, 0.0937, 0.6904], ["Zr", 0.2929, 0.4653, 0.8971], ["O", 0.6142, 0.4785, 0.7689], ["O", 0.9493, 0.7846, 0.0011], ["Zr", 0.5774, 0.4135, 0.9446], ["O", 0.1625, 0.8995, 0.9741]]}, "run_times": ["r²SCAN and HSE06 on the channel's crystal in our DFT code (8 atoms): 26 s on 16 vCPUs (Intel Xeon).", "melt, quench and vibrations of the glass with PET-MAD, 6 runs (110 atoms): 1,083 to 4,447 s each on 4 vCPUs (AMD EPYC, Intel Xeon).", "r²SCAN relaxation of the glass in our DFT code, 6 runs (110 atoms): 102 to 348 s each on 16 vCPUs (AMD EPYC, Intel Xeon).", "levels of the glass in our DFT code, once with HSE06 and twice with dielectric-dependent PBE0, 6 runs (110 atoms): 188 to 1,112 s each on 16 vCPUs (AMD EPYC, Intel Xeon).", "melt and quench of the insulator on the channel with PET-MAD, 10 runs (225 atoms): 626 to 2,172 s each on 16 vCPUs (AMD EPYC, Intel Xeon).", "r²SCAN relaxation of the stack in our DFT code, 10 runs (225 atoms): 92 to 371 s each on 16 vCPUs (AMD EPYC, Intel Xeon)."]}